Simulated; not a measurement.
{"formula": "Pd4AuSe", "space_group": "C2/c", "property": "orbital make-up of the electronic states", "method": {"name": "r²SCAN, with Löwdin's projections of the states", "program": "our DFT code", "known_error": "In our tests on 61 crystals, our DFT code and VASP agreed within 0.05 eV on a centre and 1 point on a share nine times in ten, but another choice of orbitals often changes a share by 10 to 60% of itself, and typically moves a centre by 0.1 eV, or by 0.3 for an early metal's d and 0.7 for a metal's p."}, "notes": ["Our DFT code projects the states on free atoms' orbitals, made orthogonal by Löwdin's method, and our own script averages over energy, so counts and shares are approximate.", "A shell's centre is the mean energy of the middle 80% of its filled states, over all its element's atoms, and its marks are the means around their 10% and 90% points. Its count includes its share of the bonds, so a formally empty shell has one too.", "Energies are from the Fermi level, and states are counted down to −12 eV, or −17 for Se 4p. A shell may have gaps between its marks, so its centre is a mean and needn't be a level. Weight in a distant band can pull a mark far out, and the centre too.", "Densities of states are of both spins, and are converged to about 5%, except beside narrow peaks and in dips. Those at the Fermi level are averaged over about 0.1 eV, so beside a steep edge they take in its tail.", "The rest of the states lies in shells that aren't named, such as most elements' outer s, or in no orbital, as between the atoms. Most metals' empty p shells aren't projected on, so their neighbours' counts and shares take in part of that weight.", "These states are calculated without spin–orbit coupling, which would split Au 5d and Se 4p."], "structure": {"cell": {"a": 14.102, "b": 5.287, "c": 5.43, "beta": 99.1}, "sites": [["Pd", "8f", 0.0824, 0.0936, 0.9323], ["Pd", "8f", 0.1672, 0.3621, 0.5777], ["Au", "4e", 0, 0.408, 0.25], ["Se", "4c", 0.25, 0.25, 0]], "relaxed_in": "r²SCAN", "starting_structure": "a calculated one from the Alexandria database"}, "values": {"filled_shells": {"Pd 4d": {"electrons_per_atom": 9.3, "centre_eV": -2.56, "lower_mark_eV": -4.9, "upper_mark_eV": -0.9}, "Au 5d": {"electrons_per_atom": 9.7, "centre_eV": -3.88, "lower_mark_eV": -5.2, "upper_mark_eV": -1.5}, "Se 4p": {"electrons_per_atom": 4.1, "centre_eV": -5.3, "lower_mark_eV": -6.9, "upper_mark_eV": -1.1}}, "states_at_the_fermi_level_per_eV_per_atom": 0.57, "mean_states_per_eV_per_atom_in_ranges_from_the_fermi_level": {"−1.5 to 0 eV": 1.26, "−0.3 to 0 eV": 0.6, "0 to 0.3 eV": 0.56, "0 to 1.5 eV": 0.4}, "shares_at_the_fermi_level_percent": {"Pd 4d": 58, "Se 4p": 18, "Au 5d": 5, "the rest": 19}, "states_at_the_fermi_level_per_eV_per_atom_of_its_element": {"Pd 4d": 0.49, "Au 5d": 0.16, "Se 4p": 0.63}}, "ground_state": {"method": "r²SCAN", "program": "our DFT code", "energy_above_hull_meV_per_atom": 94, "magnetic_order": "none"}, "notes_on_the_results": {"notes": ["Within 1.5 eV of the Fermi level the density of states, per eV and atom and averaged over about 0.1 eV, is highest (2.10) at −1.45 eV. Within 1.5 eV of the Fermi level it is lowest (0.20) at +1.25 eV."]}, "run_times": {"this_property": ["Our DFT code, r²SCAN single point with density of states (12 atoms, 7×7×7 k-mesh, 2,028-point k-mesh for the density of states): 3.8 min on 16 vCPUs (Intel Xeon)."]}}